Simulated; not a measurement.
{"formula": "SrCrReO6", "space_group": "P312", "property": "magnetic ordering temperature, exchange couplings and magnons", "method": {"name": "r²SCAN+U (U = 1 eV on Cr) fit to collinear orders' energies, with a classical Monte Carlo", "program": "The DFT code and UppASD 6.0.2", "known_error": "On oxides and fluorides with a U it was mostly too low, and came within a quarter of the measured ordering temperature for 7 of 9 in our first test but only 1 of 11 in a second, where it gave 0.1 to 2 times the measured one, and it was far too high for a ferromagnetic iodide."}, "notes": ["These values belong to the calculated collinear order, which may well not be the real one, and another order would have others.", "The couplings are from the energies of collinear orders, with the relaxed crystal held. 16 runs were made, in cells of up to 36 atoms. The k-meshes have 18 to 48 points.", "The model leaves out anisotropy, which can hold a collinear order against a small gain.", "The Curie–Weiss temperature is much rougher than an ordering temperature, and can have the wrong sign where couplings compete.", "A coupling's neighbours are the number of such pairs that an atom of its first site has, on average.", "With the same couplings, quantum spins S would have mean-field and Curie–Weiss temperatures (S + 1)/S times as large as these classical ones.", "With a U the couplings and magnons may still be too strong. Classical spins order too low, which can hide that in the temperature.", "The values leave out spin–orbit coupling.", "The remaining notes are on the crystal's structure and ground state.", "In our tests on oxides, the gap in r²SCAN with a U missed measured ones by 0.5 eV on average, and was about as often too wide as too narrow.", "r²SCAN+U can choose the wrong magnetic order, or give one to a crystal that really has none."], "caution": "Some of these results are doubtful; see the notes after them.", "structure": {"cell": {"a": 5.142, "c": 5.306}, "sites": [["Sr", "1a", 0, 0, 0], ["Cr", "1d", "1/3", "2/3", 0.5], ["Re", "1f", "2/3", "1/3", 0.5], ["O", "6l", 0.3885, 0.0136, 0.6996]], "relaxed_in": "r²SCAN+U (U = 1 eV on Cr)", "starting_structure": "a calculated one from the Open Quantum Materials Database"}, "values": {"neel_temperature_K": null, "mean_field_temperature_K": null, "curie_weiss_temperature_K": -4.0, "model_keeps_the_order": false, "magnon_bandwidth_meV": null, "mean_spins_with_what_they_induce_μB": {"Cr": 3.0}, "chief_couplings": [{"pair": "Cr–Cr", "distance_Å": 5.14, "neighbours": 6, "spins": "67% opposed", "J_meV": -0.19}, {"pair": "Cr–Cr", "distance_Å": 5.31, "neighbours": 2, "spins": "half opposed", "J_meV": 0.01}, {"pair": "Cr–Cr", "distance_Å": 7.39, "neighbours": 6, "spins": "17% opposed", "J_meV": 0.02}, {"pair": "Cr–Cr", "distance_Å": 7.39, "neighbours": 6, "spins": "83% opposed", "J_meV": -0.01}, {"pair": "Cr–Cr", "distance_Å": 8.91, "neighbours": 6, "spins": "33% opposed", "J_meV": 0.01}]}, "ground_state": {"method": "r²SCAN+U", "program": "dft", "energy_above_hull_meV_per_atom": 43, "magnetic_order": "antiferromagnetic"}, "notes_on_the_results": {"notes": ["They are fitted to E = −Σ J e·e over pairs of unit vectors, so a positive J favours parallel spins. There are 5 couplings, out to 8.9 Å, which take in those of longer bonds. The fit misses the energies by 0.00 meV per spin, where those energies span 0.83 meV per spin.", "All of one atom's couplings add up to: Cr +0.50 meV. In such a sum each counts as positive where it favours this order. In the model, parallel spins lie 0.77 meV per spin above this order, with the structure held.", "Cooled in UppASD, the model ends in a spiral or canted state, 0.13 meV per spin below this order. That gain is 33.5% of the cooled state's energy. In that state the Cr–Cr pairs at 5.14 Å that are parallel in this order have a mean cosine of −0.50, and the Cr–Cr pairs at 5.14 Å that are opposed in this order have a mean cosine of −0.50.", "In a classical Monte Carlo (UppASD) the cooled state orders at 1.7 K, against 2.9 K in mean field. Since that state isn't the collinear order that was calculated, neither of its temperatures is given as a value."]}, "run_times": {"this_property": ["r²SCAN+U single point, 10 runs (36 atoms, spin-polarised): from 8 s to 37 s (both of those: 18 k-points) on 16 vCPUs, summing to 3.1 min.", "r²SCAN+U single point, 6 runs (18 atoms, spin-polarised): from 17 s to 41 s (both of those: 36 k-points) on 4 vCPUs (Intel Xeon), summing to 2.7 min.", "UppASD, classical Heisenberg Monte Carlo temperature scan with the model's ground state (4 spins and 52 couplings per cell, supercells of some thousands of spins): 45 s on 16 vCPUs (AMD EPYC).", "Together these used 72 vCPU-minutes."]}}